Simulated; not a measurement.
{"formula": "Mg6Pd5Pt", "space_group": "Cmmm", "property": "orbital make-up of the electronic states", "method": {"name": "r²SCAN, with Löwdin's projections of the states", "program": "our DFT code", "known_error": "In our tests on 61 crystals, our DFT code and VASP agreed within 0.05 eV on a centre and 1 point on a share nine times in ten, but another choice of orbitals often changes a share by 10 to 60% of itself, and typically moves a centre by 0.1 eV, or by 0.3 for an early metal's d and 0.7 for a metal's p."}, "notes": ["Our DFT code projects the states on free atoms' orbitals, made orthogonal by Löwdin's method, and our own script averages over energy, so counts and shares are approximate.", "A shell's centre is the mean energy of the middle 80% of its filled states, over all its element's atoms, and its marks are the means around their 10% and 90% points. Its count includes its share of the bonds, so a formally empty shell has one too.", "Energies are from the Fermi level, and states are counted down to −12 eV. A shell may have gaps between its marks, so its centre is a mean and needn't be a level. Weight in a distant band can pull a mark far out, and the centre too.", "Densities of states are of both spins, and are converged to about 5%, except beside narrow peaks and in dips. Those at the Fermi level are averaged over about 0.1 eV, so beside a steep edge they take in its tail.", "These states are calculated without spin–orbit coupling, which would split Pt 5d."], "caution": "Some of these results are doubtful; see the notes after them.", "values": {"filled_shells": {"Pd 4d": {"electrons_per_atom": 9.7, "centre_eV": -3.25, "lower_mark_eV": -4.5, "upper_mark_eV": -2.1}, "Pt 5d": {"electrons_per_atom": 9.4, "centre_eV": -3.4, "lower_mark_eV": -4.7, "upper_mark_eV": -2.1}}, "states_at_the_fermi_level_per_eV_per_atom": 0.29, "mean_states_per_eV_per_atom_in_ranges_from_the_fermi_level": {"−1.5 to 0 eV": 0.25, "−0.3 to 0 eV": 0.31, "0 to 0.3 eV": 0.33, "0 to 1.5 eV": 0.31}, "shares_at_the_fermi_level_percent": {"Pd 4d": 21, "Pt 5d": 5, "the rest": 74}, "states_at_the_fermi_level_per_eV_per_atom_of_its_element": {"Pd 4d": 0.15, "Pt 5d": 0.18}}, "structure": {"cell": {"a": 4.529, "b": 13.593, "c": 6.098}, "sites": [["Mg", "4k", 0, 0, 0.2517], ["Mg", "8n", 0, 0.3344, 0.2512], ["Pd", "2b", 0.5, 0, 0], ["Pd", "4i", 0, 0.1681, 0], ["Pd", "4j", 0, 0.168, 0.5], ["Pt", "2c", 0.5, 0, 0.5]], "relaxed_in": "r²SCAN", "starting_structure": "a calculated one from the Alexandria database"}, "ground_state": {"method": "r²SCAN", "program": "our DFT code", "energy_above_hull_meV_per_atom": 0, "magnetic_order": "none"}, "notes_on_the_results": {"notes": ["Within 1.5 eV of the Fermi level the density of states, per eV and atom and averaged over about 0.1 eV, is highest (0.42) at the lower end of that range. Within 1.5 eV of the Fermi level it is lowest (0.18) at −0.90 eV.", "The rest of the states lies in shells that aren't named, such as most elements' outer s, or in no orbital, as between the atoms. At the Fermi level it is so large that the named shells are a poor description. Most metals' empty p shells aren't projected on, so their neighbours' counts and shares take in part of that weight."]}, "run_times": {"this_property": ["Our DFT code, r²SCAN single point with density of states (12 atoms, 384 k-points, 2,475-point k-mesh for the density of states): 38 s on 16 vCPUs (AMD EPYC)."]}}